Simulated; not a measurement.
{"series": "Guests making the same hops into vacancies of amorphous Ta₄N, in which only the guest changes", "guest": "Au", "host": "amorphous Ta₄N", "what": "One Au atom on a site of Ta, hopping into a vacancy of that site's element beside it. A real glass needn't diffuse by vacancies, which can close up, above all when it's warm.", "method": "Plane-wave PAW DFT in our DFT code, in neutral cells at the host's own lattice, with a Gaussian smearing of 0.1 eV and no vibrational terms. r²SCAN relaxed the atoms to about 0.025 eV/Å, and ran climbing-image elastic bands to 0.06, at the one k-point (¼, ¼, ¼) and without the program's default test that a top has only one unstable direction. Its energies are single points with a search for lower electronic states, on a shifted 2×2×2 mesh, with a smooth cutoff centred on 510 eV, and are extrapolated to no smearing. PBEsol and RPBE have the same structures, scaled to the host's volume in that functional, with no relaxation or search of their own, so a very low barrier can come out negative. They start from r²SCAN's state, or for a foreign guest from V to Ni afresh, with a moment on it.", "search": "The learned potential PET-MAD-S 1.6 tried 24 random vacancies, each with up to three of its nearest like atoms. 21 stayed open at both ends of a hop with a barrier, and each took its easiest such hop. r²SCAN ran 12 of them for the host's own atom, and these are among those that it confirmed. So they aren't a fair sample of all its sites, and probably favour that atom over a guest. A guest starts from that atom's band. The potential also relaxed three bowed paths for it, and r²SCAN ran the lowest that went another way, if that was about as low. Other neighbours' hops, and the vacancy's way back round the guest, weren't tried.", "definitions": "The substitution energy is that of exchanging a host atom for the guest, with both elements as reservoirs. It and the binding count from any lower state to which the host relaxed once its atom was put back (host_settled_by_eV). A vacancy's formation energy is against its own element too. The binding is positive where the guest makes the vacancy cheaper to form. The barrier is the path's top over its start. The activation over the host's own atom is the guest's barrier, less that atom's on the same hop and less the binding. An element's reference is its crystal, relaxed in each functional: face-centred cubic Au; body-centred cubic Ta. A rate is (kT/h) exp(−barrier/kT), with that prefactor assumed, for a guest that is already at the start. It ignores the hop back, and so is no rate of diffusion. Neighbours lie within 0.45 Å of the sum of the two covalent radii. Charges and volumes are Bader's, and are null where the program warned of unstable basins at or beside the guest, and for Be, whose charges proved erratic. Moments are Hirshfeld's, and in a host that is otherwise no magnet a small one on the cell alone may be an artefact. atoms_near lists those within 3.6 Å of the guest, by their x, y and z from it in Å. band is at the one k-point, and gives each image's distance of the guest from its start in Å, and its energy in eV. Of the other bands, an unfinished one was usually stopped as too high, so its top is no saddle, and one to no well ends under 0.05 eV below its top. band's_warnings are the program's own codes. estimated_change_at_a_relaxed_volume_eV comes from the pressures and the bulk modulus, and isn't included in any value.", "lab_check": "This sort of host hasn't been checked. In metallic glasses, changes between guests in the main method's mean activation over the host's own atom missed those in measured activation energies of diffusion by 105% of their size.", "known_errors": "Sites differ, and one guest's barriers in one host scatter by a median 60% of their mean. A missed path leaves a barrier too high. Twice as many bowed paths from another seed moved 48 barriers by a mean of 0.000 eV (0.0% of their mean size). Going from the one k-point to the mesh moved 1309 barriers of voids and vacancies by a mean of 0.05 eV (5% of their mean size), and a 3×3×3 mesh then moved 16 voids' barriers by a mean of 0.02 eV (1% of their mean size). VASP's r²SCAN, on the same structures, differed from 23 barriers by a mean of 0.005 eV (0.5% of their mean size). The test of a top's order left 13 voids' barriers unchanged, 12 of them in metallic glasses. Three more, in trial cells of nitrides, gave no comparison, as the repeat found a lower start. No larger cell was tried.", "the_host": {"cells": "3 periodic cells with no surface, chosen from four or five for a low energy and no strong Bragg peak, though so small a cell can be partly ordered or demixed. Learned potentials quenched them from the melt (NEP89, under 1 GPa, at about 200 K/ps; PET-MAD-S 1.6 at about 300 K/ps), with springs to keep hot anions from pairing. The learned PET-MAD-S 1.6 annealed each briefly and kept whichever of 650 or more local disturbances, swaps of unlike atoms among them, lowered it, and r²SCAN relaxed it to about zero stress. Such a glass can still settle further, and a deposited film can be more porous, less pure or crystalline.", "atoms_in_a_cell": {"N": 20, "Ta": 80}, "in_r²SCAN_without_spin": {"density_g_cm3": 15.5, "one_cell's_rough_bulk_modulus_GPa": 220, "states_at_the_Fermi_level_per_eV_and_atom": 0.56, "mean_Bader_charges_e": {"N": -1.79, "Ta": 0.45}}}, "over_the_hops": {"on_Ta_sites": {"substitution_energy_eV": {"count": 4, "mean": {"r²SCAN": 1.01, "PBEsol": 0.97, "RPBE": 0.93}, "r²SCAN's_range": [0.21, 1.86], "r²SCAN's_standard_error": 0.35, "methods'_agreement_beyond_0.05_eV": {"on_each_member's_sign": {"agree": 4, "disagree": 0}, "on_each_pair's_order": {"agree": 6, "disagree": 0}}}, "binding_to_the_vacancy_eV": {"count": 2, "mean": {"r²SCAN": 0.02, "PBEsol": -0.02, "RPBE": 0.03}, "r²SCAN's_range": [-0.61, 0.65], "r²SCAN's_standard_error": 0.63, "methods'_agreement_beyond_0.05_eV": {"on_each_member's_sign": {"agree": 2, "disagree": 0}, "on_each_pair's_order": {"agree": 1, "disagree": 0}}}, "barrier_eV": {"count": 3, "mean": {"r²SCAN": 0.9, "PBEsol": 0.9, "RPBE": 0.83}, "r²SCAN's_range": [0.14, 2.04], "r²SCAN's_standard_error": 0.58, "methods'_agreement_beyond_0.05_eV": {"on_each_member's_sign": {"agree": 3, "disagree": 0}, "on_each_pair's_order": {"agree": 3, "disagree": 0}}}, "activation_over_the_host's_own_atom_eV": {"count": 2, "mean": {"r²SCAN": 0.2, "PBEsol": 0.32, "RPBE": 0.15}, "r²SCAN's_range": [-0.71, 1.1], "r²SCAN's_standard_error": 0.9, "methods'_agreement_beyond_0.05_eV": {"on_each_member's_sign": {"agree": 2, "disagree": 0}, "on_each_pair's_order": {"agree": 1, "disagree": 0}}}}}, "hops": [{"hop": 1, "cell": 1, "between_sites_of": "Ta", "barrier_eV": {"r²SCAN": 2.04, "PBEsol": 2.0, "RPBE": 1.97}, "end_over_start_eV": {"r²SCAN": 0.57, "PBEsol": 0.5, "RPBE": 0.54}, "substitution_energy_eV": {"r²SCAN": 1.23, "PBEsol": 1.17, "RPBE": 1.11}, "binding_to_the_vacancy_eV": {"r²SCAN": -0.61, "PBEsol": -0.63, "RPBE": -0.53}, "activation_over_the_host's_own_atom_eV": {"r²SCAN": 1.1, "PBEsol": 1.17, "RPBE": 0.99}, "barrier_of_the_host's_own_atom_eV": {"r²SCAN": 1.56, "PBEsol": 1.47, "RPBE": 1.51}, "vacancy's_formation_energy_with_no_guest_eV": {"r²SCAN": 3.41, "PBEsol": 3.53, "RPBE": 2.99}, "log10_of_the_hop's_rate_per_s": {"100 °C": {"r²SCAN": -14.7, "PBEsol": -14.2, "RPBE": -13.7, "spread": 1.0}, "400 °C": {"r²SCAN": -2.2, "PBEsol": -1.9, "RPBE": -1.6, "spread": 0.6}}, "in_r²SCAN": {"with_no_vacancy": {"distance_from_the_site_Å": 0.5, "neighbours": {"Ta": {"count": 11, "shortest_Å": 2.66, "mean_Å": 3.06}}, "charge_e": -1.24, "volume_Å³": 22.5, "moment_μB": 0.0}, "at_the_start": {"neighbours": {"Ta": {"count": 11, "shortest_Å": 2.7, "mean_Å": 3.09}}, "charge_e": -1.11, "volume_Å³": 23.3, "moment_μB": 0.0, "atoms_near": "N -2.08 1.23 -1.17; Ta 1.89 -1.93 -0.08; Ta -0.12 -1.70 2.22; Ta 1.16 2.56 0.33; Ta -0.76 1.52 2.27; N -0.43 -0.72 -2.88; Ta 2.69 0.87 -1.33; Ta -3.04 0.49 0.53; Ta 2.59 0.33 1.72; Ta -1.66 -2.77 0.29; Ta -1.52 2.94 -0.15; Ta -2.38 -0.40 -2.39; Ta -0.47 -2.68 -2.19; N 3.55 -0.55 0.00"}, "at_the_top": {"neighbours": {"N": {"count": 2, "shortest_Å": 2.24, "mean_Å": 2.35}, "Ta": {"count": 7, "shortest_Å": 2.62, "mean_Å": 3.04}}, "charge_e": -0.43, "volume_Å³": 22.0, "moment_μB": 0.0, "atoms_near": "N -2.21 -0.07 0.35; N -0.51 -1.98 -1.39; Ta 1.13 1.32 1.96; N 1.82 -0.13 -1.89; Ta 2.69 -0.37 0.12; Ta -1.68 1.69 1.44; Ta -2.50 -1.69 -0.95; Ta 1.56 -2.26 -1.69; Ta 0.21 3.30 -0.64; Ta 2.25 1.95 -1.61; N 0.05 3.06 1.48"}, "moving_most_across_the_top": "the guest", "at_the_end": {"neighbours": {"Ta": {"count": 9, "shortest_Å": 2.79, "mean_Å": 2.96}}, "charge_e": -0.95, "volume_Å³": 21.8, "moment_μB": 0.0}, "jump_Å": 3.71, "neighbours_left_behind": 9, "other_atoms_that_moved_over_1_Å": [], "band": [[0.0, 0.0], [0.2, 0.13], [0.7, 0.79], [1.1, 1.5], [1.4, 1.91], [1.9, 2.17], [2.4, 1.87], [2.8, 1.48], [3.1, 1.04], [3.5, 0.66], [3.7, 0.57]], "other_bands'_tops_eV": ["2.17"], "moved_with_spin": false, "rise_in_the_cell's_pressure_from_start_to_top_GPa": 0.36, "estimated_change_at_a_relaxed_volume_eV": {"barrier": -0.01}}}, {"hop": 2, "cell": 1, "between_sites_of": "Ta", "no_binding": "The guest's places with and without the vacancy are 1.2 Å apart, so the difference between two sites might count as binding.", "doubts": ["At the start, the guest lies over 1 Å from its place in the hop of the host's own atom."], "barrier_eV": {"r²SCAN": 0.14, "PBEsol": 0.1, "RPBE": 0.09}, "end_over_start_eV": {"r²SCAN": -0.01, "PBEsol": 0.02, "RPBE": -0.02}, "substitution_energy_eV": {"r²SCAN": 0.72, "PBEsol": 0.73, "RPBE": 0.67}, "barrier_of_the_host's_own_atom_eV": {"r²SCAN": 0.37, "PBEsol": 0.37, "RPBE": 0.33}, "vacancy's_formation_energy_with_no_guest_eV": {"r²SCAN": 1.6, "PBEsol": 1.64, "RPBE": 1.47}, "log10_of_the_hop's_rate_per_s": {"100 °C": {"r²SCAN": 11.0, "PBEsol": 11.5, "RPBE": 11.7, "spread": 0.7}, "400 °C": {"r²SCAN": 12.1, "PBEsol": 12.4, "RPBE": 12.5, "spread": 0.4}}, "in_r²SCAN": {"with_no_vacancy": {"distance_from_the_site_Å": 0.7, "neighbours": {"Ta": {"count": 9, "shortest_Å": 2.54, "mean_Å": 2.94}}, "charge_e": -1.24, "volume_Å³": 22.0, "moment_μB": 0.0}, "at_the_start": {"neighbours": {"Ta": {"count": 9, "shortest_Å": 2.79, "mean_Å": 3.02}}, "charge_e": -1.01, "volume_Å³": 23.7, "moment_μB": 0.0, "atoms_near": "N -2.38 0.60 -1.27; Ta 2.27 -1.27 -1.00; Ta 2.49 1.12 0.84; Ta 1.40 -1.26 2.22; Ta -0.69 -2.72 0.87; Ta -2.53 -1.36 -0.70; Ta 0.29 1.38 2.68; Ta 0.35 3.06 0.34; N 0.01 2.61 -1.83; Ta -0.41 -2.12 -2.36; Ta 1.90 1.91 -2.15"}, "at_the_top": {"neighbours": {"Ta": {"count": 9, "shortest_Å": 2.65, "mean_Å": 3.01}}, "charge_e": -1.07, "volume_Å³": 24.0, "moment_μB": 0.0, "atoms_near": "Ta 1.09 1.39 1.98; N -1.66 0.41 -2.23; Ta -0.01 -2.85 0.03; Ta 2.11 -1.40 1.36; Ta -1.77 -1.55 -1.69; Ta -2.89 0.91 -0.54; Ta 1.03 2.94 -0.48; Ta -2.04 0.86 2.25; Ta -0.28 -1.75 2.64; Ta 3.08 0.94 -0.09"}, "moving_most_across_the_top": "the guest", "at_the_end": {"neighbours": {"Ta": {"count": 8, "shortest_Å": 2.67, "mean_Å": 2.85}}, "charge_e": -1.39, "volume_Å³": 24.5, "moment_μB": 0.0}, "jump_Å": 1.76, "neighbours_left_behind": 5, "other_atoms_that_moved_over_1_Å": [], "band": [[0.0, 0.0], [0.3, 0.03], [0.6, 0.07], [0.9, 0.12], [1.1, 0.15], [1.4, 0.11], [1.8, -0.03]], "moved_with_spin": false, "rise_in_the_cell's_pressure_from_start_to_top_GPa": 0.17, "estimated_change_at_a_relaxed_volume_eV": {"barrier": 0.01}}}, {"hop": 3, "cell": 2, "between_sites_of": "Ta", "barrier_eV": {"r²SCAN": 0.5, "PBEsol": 0.61, "RPBE": 0.43}, "end_over_start_eV": {"r²SCAN": -0.97, "PBEsol": -1.01, "RPBE": -0.84}, "substitution_energy_eV": {"r²SCAN": 0.21, "PBEsol": 0.22, "RPBE": 0.2}, "binding_to_the_vacancy_eV": {"r²SCAN": 0.65, "PBEsol": 0.59, "RPBE": 0.59}, "activation_over_the_host's_own_atom_eV": {"r²SCAN": -0.71, "PBEsol": -0.54, "RPBE": -0.69}, "barrier_of_the_host's_own_atom_eV": {"r²SCAN": 0.56, "PBEsol": 0.56, "RPBE": 0.53}, "vacancy's_formation_energy_with_no_guest_eV": {"PBEsol": 4.45, "RPBE": 4.03}, "log10_of_the_hop's_rate_per_s": {"100 °C": {"r²SCAN": 6.1, "PBEsol": 4.7, "RPBE": 7.1, "spread": 2.4}, "400 °C": {"r²SCAN": 9.4, "PBEsol": 8.6, "RPBE": 10.0, "spread": 1.4}}, "in_r²SCAN": {"with_no_vacancy": {"distance_from_the_site_Å": 0.4, "neighbours": {"Ta": {"count": 11, "shortest_Å": 2.61, "mean_Å": 2.99}}, "charge_e": -1.43, "volume_Å³": 22.7, "moment_μB": 0.0}, "at_the_start": {"neighbours": {"Ta": {"count": 9, "shortest_Å": 2.59, "mean_Å": 2.99}}, "charge_e": -1.18, "volume_Å³": 24.4, "moment_μB": 0.0, "atoms_near": "Ta -1.63 0.47 -1.96; N 2.25 0.31 1.27; Ta 0.91 1.89 -1.94; Ta 0.13 -2.82 0.41; Ta -0.85 1.46 2.37; Ta -1.87 -1.17 1.95; Ta 1.11 -0.62 2.70; Ta 2.97 0.33 -0.64; N 0.05 2.89 1.22; Ta -1.32 3.02 -0.34; Ta -3.39 0.20 -0.10"}, "at_the_top": {"neighbours": {"Ta": {"count": 7, "shortest_Å": 2.63, "mean_Å": 2.97}}, "charge_e": -0.99, "volume_Å³": 24.6, "moment_μB": 0.0, "atoms_near": "Ta -2.07 1.26 -1.02; Ta -0.32 -2.28 1.36; Ta 2.60 1.01 0.13; N 0.89 -2.52 -0.88; Ta 0.41 2.68 -1.01; N 1.91 1.04 2.03; Ta 2.52 -1.80 0.19; Ta 0.68 0.03 3.25; Ta -2.84 -1.88 0.04; Ta -2.05 -0.91 -2.73; Ta -2.27 -0.46 2.70"}, "moving_most_across_the_top": "the guest", "at_the_end": {"neighbours": {"N": {"count": 1, "shortest_Å": 2.47, "mean_Å": 2.47}, "Ta": {"count": 11, "shortest_Å": 2.8, "mean_Å": 3.04}}, "charge_e": -1.26, "volume_Å³": 23.6, "moment_μB": 0.0}, "jump_Å": 2.76, "neighbours_left_behind": 6, "other_atoms_that_moved_over_1_Å": ["N 1.5"], "band": [[0.0, 0.0], [0.5, 0.19], [1.1, 0.49], [1.9, -0.03], [2.3, -0.24], [2.5, -0.41], [2.7, -0.87], [2.8, -1.05]], "moved_with_spin": false, "rise_in_the_cell's_pressure_from_start_to_top_GPa": 0.25, "estimated_change_at_a_relaxed_volume_eV": {"barrier": 0.0}}, "notes_on_the_results": {"doubts": ["At the end, a host atom lies over 1 Å from its place in the hop of the host's own atom."]}}, {"hop": 4, "cell": 3, "between_sites_of": "Ta", "no_barrier": "The guest hardly rests at its start, as its path rises by under 0.05 eV, on the band or in the single points.", "no_binding": "The pair falls from its start with hardly any barrier, so that is no resting place.", "substitution_energy_eV": {"r²SCAN": 1.86, "PBEsol": 1.77, "RPBE": 1.74}, "barrier_of_the_host's_own_atom_eV": {"r²SCAN": 0.63, "PBEsol": 0.56, "RPBE": 0.64}, "vacancy's_formation_energy_with_no_guest_eV": {"r²SCAN": 2.87, "PBEsol": 2.98, "RPBE": 2.57}, "in_r²SCAN": {"with_no_vacancy": {"distance_from_the_site_Å": 0.6, "neighbours": {"N": {"count": 2, "shortest_Å": 2.17, "mean_Å": 2.34}, "Ta": {"count": 9, "shortest_Å": 2.59, "mean_Å": 2.85}}, "charge_e": -1.23, "volume_Å³": 20.0, "moment_μB": 0.0}, "at_the_start": {"neighbours": {"N": {"count": 2, "shortest_Å": 2.19, "mean_Å": 2.33}, "Ta": {"count": 8, "shortest_Å": 2.58, "mean_Å": 2.8}}, "charge_e": -1.16, "volume_Å³": 21.6, "moment_μB": 0.0, "atoms_near": "N 1.96 0.48 -0.86; N -0.91 -1.97 1.19; Ta 1.60 1.82 0.87; Ta -2.52 -0.55 0.38; Ta -1.33 0.14 -2.31; Ta 1.61 -1.36 -1.81; Ta -1.36 2.43 -0.21; Ta -0.68 -0.35 2.70; Ta -0.96 -2.65 -0.84; Ta 1.15 1.92 -2.31; N -2.51 0.62 2.16; N -0.96 2.35 -2.27; N 0.92 3.26 -0.60"}}}], "run_times": ["r²SCAN relaxations and elastic bands in our DFT code, for a hop into a vacancy, 7 runs (99 atoms): 32 to 58 s each on one H100.", "searches for lower electronic states, and single points in r²SCAN, PBEsol and RPBE, in our DFT code, 6 runs (99 to 100 atoms): 51 to 147 s each on one H200.", "a search for paths on the learned potential PET-MAD-S 1.6, 4 runs (99 atoms): 303 to 528 s each on 4 vCPUs (Intel Xeon).", "searches for lower electronic states, and single points in r²SCAN, PBEsol and RPBE, in our DFT code, 9 runs (99 to 100 atoms): 53 to 161 s each on one H100.", "r²SCAN relaxations in our DFT code, of a guest on the host's site, 4 runs (100 atoms): 232 to 636 s each on 8 vCPUs (AMD EPYC, Intel Xeon).", "r²SCAN relaxations and elastic bands in our DFT code, for a hop into a vacancy (99 atoms): 36 s on one H200.", "r²SCAN relaxation of an element's crystal in our DFT code, 2 runs (1 atoms): 7 to 11 s each on 8 vCPUs (AMD EPYC).", "PBEsol relaxation of an element's crystal in our DFT code, 2 runs (1 atoms): 7 to 8 s each on 8 vCPUs (AMD EPYC).", "RPBE relaxation of an element's crystal in our DFT code, 2 runs (1 atoms): 7 to 9 s each on 8 vCPUs (AMD EPYC)."]}